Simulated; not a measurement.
{"material": "amorphous Ca₀.₉Si₀.₁O₁.₁ on 4H-SiC", "family": "amorphous insulators on GaN and silicon carbide", "design": {"channel": "4H-SiC", "host": "Ca", "guest": "Si", "share": 0.1, "nitrogen": 0}, "what": "one periodic stack of amorphous Ca₀.₉Si₀.₁O₁.₁ and 4H-SiC(0001), with two interfaces", "formula": "Ca45C120H24O67Si125", "method": "Quenched from the melt with the learned potential PET-MAD, and partly relaxed in r²SCAN with the channel's inner planes held. The barriers use this stack's line-up, HSE06 edges for the channel, and dielectric-dependent PBE0 edges for the vibrating glass. The channel is two mirrored halves, whose backs are capped with hydrogen and face each other across a gap.", "check_against_measurements": {"summary": "Barriers for holes were compared with 18 photoemission values from three groups, mostly of simple oxides on GaN. A change of insulator within one group's values was 0.63 eV off, against 1.03 eV for predicting no change, but among the metal oxides alone it was hardly better than predicting no change. Barriers for electrons failed the same check (1.6 eV off, no better than no change), and oxynitrides, the interface's own dipole and the other properties are unchecked.", "properties": {"barrier for holes": {"bar": "missed, with an error in a change of 0.63 eV, where 0.5 was allowed and predicting no change gives 1.03", "least_change_taken_as_resolved": "0.65 eV"}}, "failed": {"barrier for electrons": "an error in a change of 1.63 eV, against a bar of 0.50 and 1.60 for predicting no change"}}, "known_limit": "Against 12 measured cases on GaN and SiC, ten of this method's conduction edges were within about 0.8 eV, as often high as low. MgO's was about 3 eV too low, and that of an oxide of Al and Ti 1.5 eV too high. So a change in the barrier for electrons between insulators was no better than predicting none.", "caveats": ["By our own rule, a cell is partly crystallised if its cations' strongest Bragg peak is over half a perfect crystal's. Glassy ones have 0.15 to 0.4 of it, and some lie between.", "The hybrid's gaps of these glasses can miss those of real films by about 2 eV either way. Silica's is 9.9 eV against a measured 8.9 (Afanas'ev and Stesmans, 2000), and MgO's barriers on GaN are 2.3 eV for holes and 0.1 for electrons, against a measured 1.2 and 2.8 (Supardan and colleagues, 2019)."], "quench_ps": 13.8, "partly_crystallised": false, "strongest_bragg_peak_of_the_cations": 0.274, "barriers_ev": {"electrons": 0.296, "holes": 1.838}, "r2scan_gap_at_one_k_point_ev": 0.878, "largest_force_left_ev_angstrom": 0.066, "structure_from_learned_potential": {"lattice_angstrom": [[9.228, 5.328, 0.0], [-9.228, 5.328, 0.0], [0.0, 0.0, 49.414]], "sites_fractional": [["Si", 0.0009, 0.501, 0.5531], ["Si", 0.1691, 0.835, 0.5567], ["Si", 0.9997, 0.0011, 0.5557], ["Si", 0.1657, 0.3333, 0.5523], ["Si", 0.3335, 0.6685, 0.5526], ["Si", 0.333, 0.1669, 0.5567], ["Si", 0.4959, 0.502, 0.5553], ["Si", 0.6663, 0.8358, 0.558], ["Si", 0.5009, 0.0044, 0.556], ["Si", 0.6697, 0.3368, 0.5543], ["Si", 0.8341, 0.6686, 0.5545], ["Si", 0.8352, 0.1674, 0.5549], ["C", 0.1667, 0.6684, 0.5418], ["C", 0.3335, 0.0019, 0.5426], ["C", 0.1677, 0.1673, 0.542], ["C", 0.3335, 0.5012, 0.5407], ["C", 0.5008, 0.8365, 0.5427], ["C", 0.5008, 0.3361, 0.5436], ["C", 0.6652, 0.6672, 0.5435], ["C", 0.8323, 0.9993, 0.5425], ["C", 0.668, 0.1699, 0.5424], ["C", 0.8339, 0.5019, 0.5412], ["C", 0.0011, 0.834, 0.5428], ["C", 0.0002, 0.3346, 0.5412], ["Si", 0.1667, 0.6675, 0.5035], ["Si", 0.333, 0.0002, 0.5044], ["Si", 0.1667, 0.1661, 0.5038], ["Si", 0.3338, 0.5002, 0.5029], ["Si", 0.5007, 0.8345, 0.5042], ["Si", 0.5, 0.3337, 0.5042], ["Si", 0.6663, 0.667, 0.5043], ["Si", 0.8327, 0.9993, 0.5043], ["Si", 0.6666, 0.167, 0.5039], ["Si", 0.8332, 0.5002, 0.5032], ["Si", 0.0004, 0.8337, 0.5042], ["Si", 0.9997, 0.3332, 0.5032], ["C", 0.1667, 0.5, 0.491], ["C", 0.3333, 0.8333, 0.491], ["C", 0.1667, 1.0, 0.491], ["C", 0.3333, 0.3333, 0.491], ["C", 0.5, 0.6667, 0.491], ["C", 0.5, 0.1667, 0.491], ["C", 0.6667, 0.5, 0.491], ["C", 0.8333, 0.8333, 0.491], ["C", 0.6667, 1.0, 0.491], ["C", 0.8333, 0.3333, 0.491], ["C", 0.0, 0.6667, 0.491], ["C", 0.0, 0.1667, 0.491], ["Si", 0.1667, 0.5, 0.4527], ["Si", 0.3333, 0.8333, 0.4527], ["Si", 0.1667, 1.0, 0.4527], ["Si", 0.3333, 0.3333, 0.4527], ["Si", 0.5, 0.6667, 0.4527], ["Si", 0.5, 0.1667, 0.4527], ["Si", 0.6667, 0.5, 0.4527], ["Si", 0.8333, 0.8333, 0.4527], ["Si", 0.6667, 1.0, 0.4527], ["Si", 0.8333, 0.3333, 0.4527], ["Si", 0.0, 0.6667, 0.4527], ["Si", 0.0, 0.1667, 0.4527], ["C", 0.1667, 0.6667, 0.4399], ["C", 0.3333, 0.0, 0.4399], ["C", 0.1667, 0.1667, 0.4399], ["C", 0.3333, 0.5, 0.4399], ["C", 0.5, 0.8333, 0.4399], ["C", 0.5, 0.3333, 0.4399], ["C", 0.6667, 0.6667, 0.4399], ["C", 0.8333, 0.0, 0.4399], ["C", 0.6667, 0.1667, 0.4399], ["C", 0.8333, 0.5, 0.4399], ["C", 0.0, 0.8333, 0.4399], ["C", 0.0, 0.3333, 0.4399], ["Si", 0.1667, 0.6667, 0.4017], ["Si", 0.3333, 0.0, 0.4017], ["Si", 0.1667, 0.1667, 0.4017], ["Si", 0.3333, 0.5, 0.4017], ["Si", 0.5, 0.8333, 0.4017], ["Si", 0.5, 0.3333, 0.4017], ["Si", 0.6667, 0.6667, 0.4017], ["Si", 0.8333, 0.0, 0.4017], ["Si", 0.6667, 0.1667, 0.4017], ["Si", 0.8333, 0.5, 0.4017], ["Si", 0.0, 0.8333, 0.4017], ["Si", 0.0, 0.3333, 0.4017], ["C", 1.0, 0.5, 0.3891], ["C", 0.1667, 0.8333, 0.3891], ["C", 0.0, 0.0, 0.3891], ["C", 0.1667, 0.3333, 0.3891], ["C", 0.3333, 0.6667, 0.3891], ["C", 0.3333, 0.1667, 0.3891], ["C", 0.5, 0.5, 0.3891], ["C", 0.6667, 0.8333, 0.3891], ["C", 0.5, 1.0, 0.3891], ["C", 0.6667, 0.3333, 0.3891], ["C", 0.8333, 0.6667, 0.3891], ["C", 0.8333, 0.1667, 0.3891], ["Si", 1.0, 0.5, 0.3508], ["Si", 0.1667, 0.8333, 0.3508], ["Si", 0.0, 0.0, 0.3508], ["Si", 0.1667, 0.3333, 0.3508], ["Si", 0.3333, 0.6667, 0.3508], ["Si", 0.3333, 0.1667, 0.3508], ["Si", 0.5, 0.5, 0.3508], ["Si", 0.6667, 0.8333, 0.3508], ["Si", 0.5, 1.0, 0.3508], ["Si", 0.6667, 0.3333, 0.3508], ["Si", 0.8333, 0.6667, 0.3508], ["Si", 0.8333, 0.1667, 0.3508], ["C", 0.1667, 0.6667, 0.338], ["C", 0.3333, 0.0, 0.338], ["C", 0.1667, 0.1667, 0.338], ["C", 0.3333, 0.5, 0.338], ["C", 0.5, 0.8333, 0.338], ["C", 0.5, 0.3333, 0.338], ["C", 0.6667, 0.6667, 0.338], ["C", 0.8333, 0.0, 0.338], ["C", 0.6667, 0.1667, 0.338], ["C", 0.8333, 0.5, 0.338], ["C", 0.0, 0.8333, 0.338], ["C", 0.0, 0.3333, 0.338], ["H", 0.1667, 0.6667, 0.3164], ["H", 0.3333, 0.0, 0.3164], ["H", 0.1667, 0.1667, 0.3164], ["H", 0.3333, 0.5, 0.3164], ["H", 0.5, 0.8333, 0.3164], ["H", 0.5, 0.3333, 0.3164], ["H", 0.6667, 0.6667, 0.3164], ["H", 0.8333, 0.0, 0.3164], ["H", 0.6667, 0.1667, 0.3164], ["H", 0.8333, 0.5, 0.3164], ["H", 0.0, 0.8333, 0.3164], ["H", 0.0, 0.3333, 0.3164], ["Si", 0.0041, 0.5003, 0.9983], ["Si", 0.1682, 0.8322, 0.9977], ["Si", 0.9987, 0.9996, 0.999], ["Si", 0.1744, 0.338, 0.9993], ["Si", 0.3417, 0.6715, 0.9989], ["Si", 0.3293, 0.1644, 0.0076], ["Si", 0.4996, 0.5025, 0.0079], ["Si", 0.6688, 0.8345, 0.9986], ["Si", 0.5037, 0.0019, 0.9988], ["Si", 0.6655, 0.3343, 0.9979], ["Si", 0.842, 0.6679, 0.9988], ["Si", 0.8358, 0.1672, 0.9976], ["C", 0.171, 0.6685, 0.0118], ["C", 0.3346, 0.9997, 0.0123], ["C", 0.165, 0.1669, 0.0134], ["C", 0.3352, 0.5038, 0.0141], ["C", 0.5046, 0.8369, 0.0127], ["C", 0.4989, 0.3332, 0.0129], ["C", 0.6706, 0.6668, 0.0122], ["C", 0.8336, 0.0001, 0.0122], ["C", 0.6687, 0.1698, 0.0116], ["C", 0.8338, 0.4983, 0.0118], ["C", 0.004, 0.8352, 0.0123], ["C", 0.0037, 0.3332, 0.0117], ["Si", 0.167, 0.667, 0.0501], ["Si", 0.333, 0.9985, 0.0513], ["Si", 0.1649, 0.1662, 0.0517], ["Si", 0.3326, 0.5012, 0.052], ["Si", 0.5013, 0.8348, 0.0505], ["Si", 0.5007, 0.3332, 0.0523], ["Si", 0.6682, 0.6679, 0.0514], ["Si", 0.8328, 0.0003, 0.0503], ["Si", 0.6683, 0.1675, 0.05], ["Si", 0.8342, 0.4994, 0.0501], ["Si", 0.0007, 0.8331, 0.0503], ["Si", 0.0, 0.3332, 0.05], ["C", 0.1667, 0.5, 0.0636], ["C", 0.3333, 0.8333, 0.0636], ["C", 0.1667, 1.0, 0.0636], ["C", 0.3333, 0.3333, 0.0636], ["C", 0.5, 0.6667, 0.0636], ["C", 0.5, 0.1667, 0.0636], ["C", 0.6667, 0.5, 0.0636], ["C", 0.8333, 0.8333, 0.0636], ["C", 0.6667, 1.0, 0.0636], ["C", 0.8333, 0.3333, 0.0636], ["C", 0.0, 0.6667, 0.0636], ["C", 0.0, 0.1667, 0.0636], ["Si", 0.1667, 0.5, 0.1019], ["Si", 0.3333, 0.8333, 0.1019], ["Si", 0.1667, 1.0, 0.1019], ["Si", 0.3333, 0.3333, 0.1019], ["Si", 0.5, 0.6667, 0.1019], ["Si", 0.5, 0.1667, 0.1019], ["Si", 0.6667, 0.5, 0.1019], ["Si", 0.8333, 0.8333, 0.1019], ["Si", 0.6667, 1.0, 0.1019], ["Si", 0.8333, 0.3333, 0.1019], ["Si", 0.0, 0.6667, 0.1019], ["Si", 0.0, 0.1667, 0.1019], ["C", 0.1667, 0.6667, 0.1147], ["C", 0.3333, 0.0, 0.1147], ["C", 0.1667, 0.1667, 0.1147], ["C", 0.3333, 0.5, 0.1147], ["C", 0.5, 0.8333, 0.1147], ["C", 0.5, 0.3333, 0.1147], ["C", 0.6667, 0.6667, 0.1147], ["C", 0.8333, 0.0, 0.1147], ["C", 0.6667, 0.1667, 0.1147], ["C", 0.8333, 0.5, 0.1147], ["C", 0.0, 0.8333, 0.1147], ["C", 0.0, 0.3333, 0.1147], ["Si", 0.1667, 0.6667, 0.1529], ["Si", 0.3333, 0.0, 0.1529], ["Si", 0.1667, 0.1667, 0.1529], ["Si", 0.3333, 0.5, 0.1529], ["Si", 0.5, 0.8333, 0.1529], ["Si", 0.5, 0.3333, 0.1529], ["Si", 0.6667, 0.6667, 0.1529], ["Si", 0.8333, 0.0, 0.1529], ["Si", 0.6667, 0.1667, 0.1529], ["Si", 0.8333, 0.5, 0.1529], ["Si", 0.0, 0.8333, 0.1529], ["Si", 0.0, 0.3333, 0.1529], ["C", 1.0, 0.5, 0.1655], ["C", 0.1667, 0.8333, 0.1655], ["C", 0.0, 0.0, 0.1655], ["C", 0.1667, 0.3333, 0.1655], ["C", 0.3333, 0.6667, 0.1655], ["C", 0.3333, 0.1667, 0.1655], ["C", 0.5, 0.5, 0.1655], ["C", 0.6667, 0.8333, 0.1655], ["C", 0.5, 1.0, 0.1655], ["C", 0.6667, 0.3333, 0.1655], ["C", 0.8333, 0.6667, 0.1655], ["C", 0.8333, 0.1667, 0.1655], ["Si", 1.0, 0.5, 0.2038], ["Si", 0.1667, 0.8333, 0.2038], ["Si", 0.0, 0.0, 0.2038], ["Si", 0.1667, 0.3333, 0.2038], ["Si", 0.3333, 0.6667, 0.2038], ["Si", 0.3333, 0.1667, 0.2038], ["Si", 0.5, 0.5, 0.2038], ["Si", 0.6667, 0.8333, 0.2038], ["Si", 0.5, 1.0, 0.2038], ["Si", 0.6667, 0.3333, 0.2038], ["Si", 0.8333, 0.6667, 0.2038], ["Si", 0.8333, 0.1667, 0.2038], ["C", 0.1667, 0.6667, 0.2166], ["C", 0.3333, 0.0, 0.2166], ["C", 0.1667, 0.1667, 0.2166], ["C", 0.3333, 0.5, 0.2166], ["C", 0.5, 0.8333, 0.2166], ["C", 0.5, 0.3333, 0.2166], ["C", 0.6667, 0.6667, 0.2166], ["C", 0.8333, 0.0, 0.2166], ["C", 0.6667, 0.1667, 0.2166], ["C", 0.8333, 0.5, 0.2166], ["C", 0.0, 0.8333, 0.2166], ["C", 0.0, 0.3333, 0.2166], ["H", 0.1667, 0.6667, 0.2382], ["H", 0.3333, 0.0, 0.2382], ["H", 0.1667, 0.1667, 0.2382], ["H", 0.3333, 0.5, 0.2382], ["H", 0.5, 0.8333, 0.2382], ["H", 0.5, 0.3333, 0.2382], ["H", 0.6667, 0.6667, 0.2382], ["H", 0.8333, 0.0, 0.2382], ["H", 0.6667, 0.1667, 0.2382], ["H", 0.8333, 0.5, 0.2382], ["H", 0.0, 0.8333, 0.2382], ["H", 0.0, 0.3333, 0.2382], ["O", 0.8475, 0.1787, 0.5872], ["Ca", 0.5561, 0.1695, 0.7388], ["O", 0.8863, 0.221, 0.6467], ["O", 0.1749, 0.3525, 0.586], ["O", 0.2751, 0.6851, 0.8952], ["O", 0.4145, 0.1094, 0.8648], ["Si", 0.8483, 0.5104, 0.5997], ["Ca", 0.0812, 0.2053, 0.9372], ["O", 0.8613, 0.1375, 0.703], ["Ca", 0.6889, 0.1646, 0.6169], ["O", 0.8626, 0.5123, 0.6318], ["O", 0.8475, 0.6765, 0.9665], ["Ca", 0.7444, 0.4353, 0.7738], ["O", 0.9125, 0.8916, 0.6479], ["O", 0.3602, 0.6662, 0.967], ["O", 0.2191, 0.536, 0.6861], ["O", 0.5711, 0.5217, 0.6525], ["Ca", 0.2, 0.6566, 0.9407], ["O", 0.5725, 0.2199, 0.6521], ["Ca", 0.8845, 0.3522, 0.7176], ["Ca", 0.7778, 0.8433, 0.8572], ["O", 0.8527, 0.5167, 0.9043], ["Ca", 0.678, 0.0763, 0.6741], ["Ca", 0.8269, 0.3453, 0.9383], ["O", 0.6332, 0.0844, 0.8344], ["Ca", 0.0327, 0.4985, 0.8827], ["Ca", 0.6455, 0.9756, 0.9385], ["O", 0.7087, 0.8779, 0.7575], ["Ca", 0.4688, 0.944, 0.8771], ["O", 0.2169, 0.1012, 0.9198], ["O", 0.2696, 0.4957, 0.631], ["Ca", 0.9038, 0.0562, 0.7396], ["O", 0.9451, 0.566, 0.6865], ["O", 0.6686, 0.8202, 0.9662], ["O", 0.3236, 0.6456, 0.5864], ["O", 0.487, 0.0004, 0.7057], ["O", 0.3383, 0.1739, 0.5894], ["O", 0.7826, 0.2373, 0.7597], ["O", 0.2314, 0.8712, 0.6519], ["O", 0.8265, 0.7544, 0.91], ["Ca", 0.6722, 0.7645, 0.6327], ["Ca", 0.3674, 0.8354, 0.6157], ["Ca", 0.0113, 0.7231, 0.7229], ["O", 0.0062, 0.5016, 0.9659], ["Ca", 0.6211, 0.2974, 0.8826], ["O", 0.8953, 0.2522, 0.8148], ["Ca", 0.2098, 0.7116, 0.7747], ["O", 0.5957, 0.5017, 0.9009], ["Ca", 0.0048, 0.0691, 0.6773], ["O", 0.0973, 0.1867, 0.7738], ["O", 0.008, 0.0153, 0.9669], ["O", 0.5379, 0.8716, 0.6498], ["O", 0.3673, 0.2772, 0.7056], ["O", 0.834, 0.6466, 0.5883], ["Ca", 0.5152, 0.4545, 0.734], ["Ca", 0.0167, 0.12, 0.8198], ["O", 0.4591, 0.4964, 0.5897], ["O", 0.0101, 0.008, 0.5881], ["Ca", 0.5882, 0.4987, 0.8333], ["Ca", 0.4883, 0.3335, 0.6207], ["O", 0.2557, 0.5438, 0.7913], ["Ca", 0.3499, 0.7967, 0.6791], ["O", 0.6352, 0.3332, 0.9657], ["Ca", 0.4462, 0.1439, 0.8196], ["O", 0.4936, 0.0018, 0.9664], ["O", 0.4492, 0.8874, 0.78], ["O", 0.6932, 0.3614, 0.5893], ["O", 0.597, 0.5573, 0.7877], ["Ca", 0.8099, 0.77, 0.7805], ["Si", 0.7651, 0.2534, 0.8317], ["Ca", 0.3598, 0.1069, 0.6752], ["O", 0.9846, 0.5016, 0.5867], ["Ca", 0.0063, 0.1714, 0.6154], ["O", 0.4008, 0.5893, 0.7263], ["O", 0.3401, 0.2787, 0.83], ["O", 0.1788, 0.8323, 0.5894], ["Ca", 0.3344, 0.3661, 0.7901], ["O", 0.9908, 0.0701, 0.8637], ["O", 0.4341, 0.248, 0.7653], ["Ca", 0.987, 0.7358, 0.6537], ["O", 0.9595, 0.6572, 0.7673], ["O", 0.8261, 0.318, 0.8616], ["Si", 0.2375, 0.5581, 0.719], ["O", 0.0381, 0.9567, 0.7186], ["O", 0.8314, 0.1638, 0.9648], ["Ca", 0.4891, 0.7065, 0.8022], ["O", 0.5327, 0.6687, 0.8447], ["Ca", 0.5055, 0.8369, 0.7375], ["Ca", 0.2286, 0.1442, 0.8743], ["Si", 0.3089, 0.4981, 0.6], ["O", 0.2263, 0.1867, 0.6491], ["O", 0.1042, 0.4277, 0.7348], ["Ca", 0.3446, 0.4187, 0.6701], ["O", 0.2388, 0.7113, 0.727], ["Ca", 0.4692, 0.6521, 0.8866], ["O", 0.6944, 0.4071, 0.7248], ["O", 0.8127, 0.9135, 0.8129], ["Si", 0.7733, 0.6054, 0.8934], ["O", 0.6879, 0.341, 0.8186], ["O", 0.7865, 0.6268, 0.8609], ["Ca", 0.6968, 0.4374, 0.6744], ["O", 0.6112, 0.144, 0.9128], ["O", 0.1777, 0.8374, 0.9649], ["O", 0.9902, 0.3174, 0.9101], ["O", 0.211, 0.3485, 0.9681], ["O", 0.6413, 0.8944, 0.8927], ["Ca", 0.8408, 0.1351, 0.8834], ["Ca", 0.0327, 0.4546, 0.6535], ["Ca", 0.1666, 0.9986, 0.6167], ["O", 0.6585, 0.8271, 0.5901], ["Ca", 0.6557, 0.6268, 0.9446], ["O", 0.5091, 0.0149, 0.5887], ["Ca", 0.7004, 0.0319, 0.7905], ["Ca", 0.2255, 0.1426, 0.74], ["Ca", 0.4303, 0.1347, 0.9402], ["Ca", 0.0333, 0.3594, 0.7773], ["Ca", 0.026, 0.8716, 0.9376]]}, "structure_after_r2scan": {"lattice_angstrom": [[9.228, 5.328, 0.0], [-9.228, 5.328, 0.0], [0.0, 0.0, 49.414]], "sites_fractional": [["Si", 0.9991, 0.4995, 0.553], ["Si", 0.1679, 0.833, 0.556], ["Si", 0.9979, 0.9994, 0.5552], ["Si", 0.1642, 0.3319, 0.5521], ["Si", 0.3317, 0.6662, 0.5524], ["Si", 0.3305, 0.1642, 0.5562], ["Si", 0.4944, 0.5002, 0.555], ["Si", 0.6647, 0.8342, 0.5575], ["Si", 0.499, 0.0022, 0.5557], ["Si", 0.6679, 0.3351, 0.5539], ["Si", 0.8327, 0.6673, 0.5542], ["Si", 0.8341, 0.1659, 0.5546], ["C", 0.1653, 0.6662, 0.5416], ["C", 0.3323, 0.0003, 0.5423], ["C", 0.166, 0.1661, 0.5418], ["C", 0.3322, 0.4996, 0.5406], ["C", 0.499, 0.8344, 0.5426], ["C", 0.499, 0.3344, 0.5435], ["C", 0.664, 0.6658, 0.5434], ["C", 0.8308, 0.998, 0.5423], ["C", 0.6666, 0.1683, 0.5424], ["C", 0.8325, 0.5006, 0.5411], ["C", 0.9997, 0.8325, 0.5426], ["C", 0.9991, 0.3337, 0.5411], ["Si", 0.1664, 0.6671, 0.5035], ["Si", 0.3328, 0.9999, 0.5042], ["Si", 0.1664, 0.1659, 0.5038], ["Si", 0.3336, 0.5, 0.5029], ["Si", 0.5003, 0.8341, 0.5042], ["Si", 0.4997, 0.3334, 0.5042], ["Si", 0.6661, 0.6667, 0.5043], ["Si", 0.8325, 0.9991, 0.5042], ["Si", 0.6664, 0.1667, 0.5039], ["Si", 0.833, 0.5, 0.5032], ["Si", 0.0001, 0.8334, 0.5042], ["Si", 0.9996, 0.3331, 0.5032], ["C", 0.1667, 0.5, 0.491], ["C", 0.3333, 0.8333, 0.491], ["C", 0.1667, 1.0, 0.491], ["C", 0.3333, 0.3333, 0.491], ["C", 0.5, 0.6667, 0.491], ["C", 0.5, 0.1667, 0.491], ["C", 0.6667, 0.5, 0.491], ["C", 0.8333, 0.8333, 0.491], ["C", 0.6667, 1.0, 0.491], ["C", 0.8333, 0.3333, 0.491], ["C", 0.0, 0.6667, 0.491], ["C", 0.0, 0.1667, 0.491], ["Si", 0.1667, 0.5, 0.4527], ["Si", 0.3333, 0.8333, 0.4527], ["Si", 0.1667, 1.0, 0.4527], ["Si", 0.3333, 0.3333, 0.4527], ["Si", 0.5, 0.6667, 0.4527], ["Si", 0.5, 0.1667, 0.4527], ["Si", 0.6667, 0.5, 0.4527], ["Si", 0.8333, 0.8333, 0.4527], ["Si", 0.6667, 1.0, 0.4527], ["Si", 0.8333, 0.3333, 0.4527], ["Si", 0.0, 0.6667, 0.4527], ["Si", 0.0, 0.1667, 0.4527], ["C", 0.1667, 0.6667, 0.4399], ["C", 0.3333, 0.0, 0.4399], ["C", 0.1667, 0.1667, 0.4399], ["C", 0.3333, 0.5, 0.4399], ["C", 0.5, 0.8333, 0.4399], ["C", 0.5, 0.3333, 0.4399], ["C", 0.6667, 0.6667, 0.4399], ["C", 0.8333, 0.0, 0.4399], ["C", 0.6667, 0.1667, 0.4399], ["C", 0.8333, 0.5, 0.4399], ["C", 0.0, 0.8333, 0.4399], ["C", 0.0, 0.3333, 0.4399], ["Si", 0.1667, 0.6667, 0.4017], ["Si", 0.3333, 0.0, 0.4017], ["Si", 0.1667, 0.1667, 0.4017], ["Si", 0.3333, 0.5, 0.4017], ["Si", 0.5, 0.8333, 0.4017], ["Si", 0.5, 0.3333, 0.4017], ["Si", 0.6667, 0.6667, 0.4017], ["Si", 0.8333, 0.0, 0.4017], ["Si", 0.6667, 0.1667, 0.4017], ["Si", 0.8333, 0.5, 0.4017], ["Si", 0.0, 0.8333, 0.4017], ["Si", 0.0, 0.3333, 0.4017], ["C", 1.0, 0.5, 0.3891], ["C", 0.1667, 0.8333, 0.3891], ["C", 0.0, 0.0, 0.3891], ["C", 0.1667, 0.3333, 0.3891], ["C", 0.3333, 0.6667, 0.3891], ["C", 0.3333, 0.1667, 0.3891], ["C", 0.5, 0.5, 0.3891], ["C", 0.6667, 0.8333, 0.3891], ["C", 0.5, 1.0, 0.3891], ["C", 0.6667, 0.3333, 0.3891], ["C", 0.8333, 0.6667, 0.3891], ["C", 0.8333, 0.1667, 0.3891], ["Si", 1.0, 0.5, 0.3508], ["Si", 0.1667, 0.8333, 0.3508], ["Si", 0.0, 0.0, 0.3508], ["Si", 0.1667, 0.3333, 0.3508], ["Si", 0.3333, 0.6667, 0.3508], ["Si", 0.3333, 0.1667, 0.3508], ["Si", 0.5, 0.5, 0.3508], ["Si", 0.6667, 0.8333, 0.3508], ["Si", 0.5, 1.0, 0.3508], ["Si", 0.6667, 0.3333, 0.3508], ["Si", 0.8333, 0.6667, 0.3508], ["Si", 0.8333, 0.1667, 0.3508], ["C", 0.1667, 0.6667, 0.338], ["C", 0.3333, 0.0, 0.338], ["C", 0.1667, 0.1667, 0.338], ["C", 0.3333, 0.5, 0.338], ["C", 0.5, 0.8333, 0.338], ["C", 0.5, 0.3333, 0.338], ["C", 0.6667, 0.6667, 0.338], ["C", 0.8333, 0.0, 0.338], ["C", 0.6667, 0.1667, 0.338], ["C", 0.8333, 0.5, 0.338], ["C", 0.0, 0.8333, 0.338], ["C", 0.0, 0.3333, 0.338], ["H", 0.1667, 0.6667, 0.3164], ["H", 0.3333, 0.0, 0.3164], ["H", 0.1667, 0.1667, 0.3164], ["H", 0.3333, 0.5, 0.3164], ["H", 0.5, 0.8333, 0.3164], ["H", 0.5, 0.3333, 0.3164], ["H", 0.6667, 0.6667, 0.3164], ["H", 0.8333, 0.0, 0.3164], ["H", 0.6667, 0.1667, 0.3164], ["H", 0.8333, 0.5, 0.3164], ["H", 0.0, 0.8333, 0.3164], ["H", 0.0, 0.3333, 0.3164], ["Si", 0.002, 0.498, 0.9981], ["Si", 0.1671, 0.8308, 0.9978], ["Si", 0.9977, 0.998, 0.9992], ["Si", 0.1737, 0.3362, 0.999], ["Si", 0.3406, 0.6698, 0.9986], ["Si", 0.3286, 0.1637, 0.0081], ["Si", 0.4982, 0.5009, 0.0081], ["Si", 0.6677, 0.8329, 0.9988], ["Si", 0.5027, 0.0001, 0.9991], ["Si", 0.6639, 0.3318, 0.998], ["Si", 0.84, 0.6658, 0.9987], ["Si", 0.8341, 0.1645, 0.9977], ["C", 0.1695, 0.6665, 0.0115], ["C", 0.3336, 0.9986, 0.0122], ["C", 0.1641, 0.1656, 0.0134], ["C", 0.3338, 0.5022, 0.0139], ["C", 0.5032, 0.835, 0.0125], ["C", 0.4985, 0.3322, 0.0132], ["C", 0.6695, 0.6653, 0.0122], ["C", 0.8328, 0.9986, 0.0123], ["C", 0.6678, 0.1681, 0.0117], ["C", 0.8328, 0.4968, 0.0116], ["C", 0.0027, 0.8335, 0.0121], ["C", 0.0027, 0.3316, 0.0114], ["Si", 0.1667, 0.6666, 0.0499], ["Si", 0.3327, 0.9985, 0.0514], ["Si", 0.1647, 0.1659, 0.0517], ["Si", 0.3323, 0.501, 0.0519], ["Si", 0.5012, 0.8344, 0.0504], ["Si", 0.5006, 0.3331, 0.0526], ["Si", 0.6677, 0.6674, 0.0514], ["Si", 0.8325, 0.9999, 0.0502], ["Si", 0.6684, 0.1672, 0.05], ["Si", 0.8341, 0.4989, 0.05], ["Si", 0.0005, 0.8325, 0.0502], ["Si", 1.0, 0.3328, 0.0498], ["C", 0.1667, 0.5, 0.0636], ["C", 0.3333, 0.8333, 0.0636], ["C", 0.1667, 1.0, 0.0636], ["C", 0.3333, 0.3333, 0.0636], ["C", 0.5, 0.6667, 0.0636], ["C", 0.5, 0.1667, 0.0636], ["C", 0.6667, 0.5, 0.0636], ["C", 0.8333, 0.8333, 0.0636], ["C", 0.6667, 1.0, 0.0636], ["C", 0.8333, 0.3333, 0.0636], ["C", 0.0, 0.6667, 0.0636], ["C", 0.0, 0.1667, 0.0636], ["Si", 0.1667, 0.5, 0.1019], ["Si", 0.3333, 0.8333, 0.1019], ["Si", 0.1667, 1.0, 0.1019], ["Si", 0.3333, 0.3333, 0.1019], ["Si", 0.5, 0.6667, 0.1019], ["Si", 0.5, 0.1667, 0.1019], ["Si", 0.6667, 0.5, 0.1019], ["Si", 0.8333, 0.8333, 0.1019], ["Si", 0.6667, 1.0, 0.1019], ["Si", 0.8333, 0.3333, 0.1019], ["Si", 0.0, 0.6667, 0.1019], ["Si", 0.0, 0.1667, 0.1019], ["C", 0.1667, 0.6667, 0.1147], ["C", 0.3333, 0.0, 0.1147], ["C", 0.1667, 0.1667, 0.1147], ["C", 0.3333, 0.5, 0.1147], ["C", 0.5, 0.8333, 0.1147], ["C", 0.5, 0.3333, 0.1147], ["C", 0.6667, 0.6667, 0.1147], ["C", 0.8333, 0.0, 0.1147], ["C", 0.6667, 0.1667, 0.1147], ["C", 0.8333, 0.5, 0.1147], ["C", 0.0, 0.8333, 0.1147], ["C", 0.0, 0.3333, 0.1147], ["Si", 0.1667, 0.6667, 0.1529], ["Si", 0.3333, 0.0, 0.1529], ["Si", 0.1667, 0.1667, 0.1529], ["Si", 0.3333, 0.5, 0.1529], ["Si", 0.5, 0.8333, 0.1529], ["Si", 0.5, 0.3333, 0.1529], ["Si", 0.6667, 0.6667, 0.1529], ["Si", 0.8333, 0.0, 0.1529], ["Si", 0.6667, 0.1667, 0.1529], ["Si", 0.8333, 0.5, 0.1529], ["Si", 0.0, 0.8333, 0.1529], ["Si", 0.0, 0.3333, 0.1529], ["C", 1.0, 0.5, 0.1655], ["C", 0.1667, 0.8333, 0.1655], ["C", 0.0, 0.0, 0.1655], ["C", 0.1667, 0.3333, 0.1655], ["C", 0.3333, 0.6667, 0.1655], ["C", 0.3333, 0.1667, 0.1655], ["C", 0.5, 0.5, 0.1655], ["C", 0.6667, 0.8333, 0.1655], ["C", 0.5, 1.0, 0.1655], ["C", 0.6667, 0.3333, 0.1655], ["C", 0.8333, 0.6667, 0.1655], ["C", 0.8333, 0.1667, 0.1655], ["Si", 1.0, 0.5, 0.2038], ["Si", 0.1667, 0.8333, 0.2038], ["Si", 0.0, 0.0, 0.2038], ["Si", 0.1667, 0.3333, 0.2038], ["Si", 0.3333, 0.6667, 0.2038], ["Si", 0.3333, 0.1667, 0.2038], ["Si", 0.5, 0.5, 0.2038], ["Si", 0.6667, 0.8333, 0.2038], ["Si", 0.5, 1.0, 0.2038], ["Si", 0.6667, 0.3333, 0.2038], ["Si", 0.8333, 0.6667, 0.2038], ["Si", 0.8333, 0.1667, 0.2038], ["C", 0.1667, 0.6667, 0.2166], ["C", 0.3333, 0.0, 0.2166], ["C", 0.1667, 0.1667, 0.2166], ["C", 0.3333, 0.5, 0.2166], ["C", 0.5, 0.8333, 0.2166], ["C", 0.5, 0.3333, 0.2166], ["C", 0.6667, 0.6667, 0.2166], ["C", 0.8333, 0.0, 0.2166], ["C", 0.6667, 0.1667, 0.2166], ["C", 0.8333, 0.5, 0.2166], ["C", 0.0, 0.8333, 0.2166], ["C", 0.0, 0.3333, 0.2166], ["H", 0.1667, 0.6667, 0.2382], ["H", 0.3333, 0.0, 0.2382], ["H", 0.1667, 0.1667, 0.2382], ["H", 0.3333, 0.5, 0.2382], ["H", 0.5, 0.8333, 0.2382], ["H", 0.5, 0.3333, 0.2382], ["H", 0.6667, 0.6667, 0.2382], ["H", 0.8333, 0.0, 0.2382], ["H", 0.6667, 0.1667, 0.2382], ["H", 0.8333, 0.5, 0.2382], ["H", 0.0, 0.8333, 0.2382], ["H", 0.0, 0.3333, 0.2382], ["O", 0.8463, 0.1772, 0.5869], ["Ca", 0.5395, 0.1472, 0.7374], ["O", 0.8782, 0.2122, 0.6463], ["O", 0.1728, 0.3499, 0.5859], ["O", 0.2583, 0.6708, 0.8947], ["O", 0.408, 0.1071, 0.8651], ["Si", 0.8446, 0.5079, 0.5995], ["Ca", 0.0741, 0.1977, 0.9375], ["O", 0.853, 0.1193, 0.7021], ["Ca", 0.6853, 0.1604, 0.6158], ["O", 0.8563, 0.5081, 0.6317], ["O", 0.8436, 0.6726, 0.9663], ["Ca", 0.7231, 0.4053, 0.773], ["O", 0.9051, 0.8824, 0.6468], ["O", 0.3577, 0.6639, 0.9666], ["O", 0.2014, 0.5136, 0.6864], ["O", 0.5588, 0.5053, 0.6527], ["Ca", 0.1938, 0.6516, 0.9408], ["O", 0.5638, 0.206, 0.6515], ["Ca", 0.8664, 0.3277, 0.7168], ["Ca", 0.7576, 0.8237, 0.8574], ["O", 0.8408, 0.4988, 0.9038], ["Ca", 0.6684, 0.0581, 0.673], ["Ca", 0.8204, 0.3363, 0.939], ["O", 0.6097, 0.0532, 0.8353], ["Ca", 0.0197, 0.4807, 0.8819], ["Ca", 0.6357, 0.966, 0.9392], ["O", 0.6886, 0.8484, 0.7567], ["Ca", 0.4582, 0.9371, 0.8786], ["O", 0.2068, 0.0881, 0.9193], ["O", 0.2676, 0.4913, 0.631], ["Ca", 0.8823, 0.0218, 0.7377], ["O", 0.932, 0.5463, 0.6864], ["O", 0.6676, 0.8178, 0.9663], ["O", 0.3208, 0.6415, 0.5862], ["O", 0.4784, 0.9806, 0.7047], ["O", 0.3315, 0.1669, 0.589], ["O", 0.7587, 0.2068, 0.7585], ["O", 0.2223, 0.8575, 0.6515], ["O", 0.8306, 0.7469, 0.9096], ["Ca", 0.6648, 0.7527, 0.6313], ["Ca", 0.3625, 0.8299, 0.6149], ["Ca", 0.995, 0.6952, 0.723], ["O", 0.0017, 0.4966, 0.9655], ["Ca", 0.6113, 0.2876, 0.8837], ["O", 0.8668, 0.2162, 0.8138], ["Ca", 0.1856, 0.6685, 0.774], ["O", 0.593, 0.5006, 0.9], ["Ca", 0.9989, 0.0579, 0.6763], ["O", 0.0705, 0.1521, 0.7708], ["O", 0.007, 0.0124, 0.967], ["O", 0.5285, 0.8555, 0.649], ["O", 0.3406, 0.2476, 0.7056], ["O", 0.8315, 0.6444, 0.588], ["Ca", 0.4892, 0.4239, 0.7339], ["Ca", 0.0009, 0.0859, 0.8193], ["O", 0.4568, 0.4929, 0.5897], ["O", 0.0054, 0.0043, 0.5876], ["Ca", 0.6064, 0.494, 0.8322], ["Ca", 0.4794, 0.323, 0.6199], ["O", 0.2307, 0.5, 0.7923], ["Ca", 0.3401, 0.7786, 0.6781], ["O", 0.6297, 0.327, 0.9658], ["Ca", 0.4191, 0.1097, 0.8197], ["O", 0.4908, 0.9985, 0.9667], ["O", 0.4245, 0.8444, 0.7807], ["O", 0.6902, 0.3592, 0.589], ["O", 0.5813, 0.5274, 0.7876], ["Ca", 0.7913, 0.7419, 0.7791], ["Si", 0.7413, 0.2224, 0.8317], ["Ca", 0.3498, 0.0909, 0.6738], ["O", 0.981, 0.4995, 0.5867], ["Ca", 0.0018, 0.1662, 0.6147], ["O", 0.3784, 0.5639, 0.7273], ["O", 0.2509, 0.1786, 0.8257], ["O", 0.1773, 0.828, 0.5886], ["Ca", 0.3039, 0.3213, 0.7904], ["O", 0.9638, 0.0441, 0.8638], ["O", 0.4139, 0.2189, 0.7646], ["Ca", 0.9777, 0.7277, 0.6551], ["O", 0.9391, 0.627, 0.7674], ["O", 0.8075, 0.2954, 0.8609], ["Si", 0.2194, 0.5415, 0.7191], ["O", 0.0177, 0.9234, 0.7169], ["O", 0.8272, 0.1579, 0.9648], ["Ca", 0.464, 0.666, 0.8021], ["O", 0.5128, 0.6294, 0.8447], ["Ca", 0.4866, 0.813, 0.7376], ["Ca", 0.1993, 0.1074, 0.8731], ["Si", 0.3068, 0.4946, 0.5999], ["O", 0.2202, 0.1759, 0.6479], ["O", 0.0816, 0.4266, 0.7365], ["Ca", 0.3317, 0.4025, 0.6695], ["O", 0.2298, 0.7, 0.7259], ["Ca", 0.449, 0.6311, 0.8862], ["O", 0.6746, 0.3836, 0.724], ["O", 0.7889, 0.8764, 0.8125], ["Si", 0.7715, 0.5968, 0.8931], ["O", 0.6633, 0.3091, 0.818], ["O", 0.7912, 0.6202, 0.8606], ["Ca", 0.6876, 0.4231, 0.6734], ["O", 0.5965, 0.1272, 0.9129], ["O", 0.178, 0.8368, 0.9649], ["O", 0.9774, 0.3017, 0.9097], ["O", 0.2107, 0.3439, 0.9677], ["O", 0.6217, 0.8717, 0.893], ["Ca", 0.8251, 0.1169, 0.8837], ["Ca", 0.0235, 0.446, 0.6528], ["Ca", 0.1569, 0.9871, 0.6154], ["O", 0.656, 0.8255, 0.5897], ["Ca", 0.6573, 0.6319, 0.9434], ["O", 0.5051, 0.0112, 0.5884], ["Ca", 0.6788, 0.9975, 0.7908], ["Ca", 0.2042, 0.1039, 0.7395], ["Ca", 0.4184, 0.123, 0.9409], ["Ca", 0.0065, 0.3216, 0.7768], ["Ca", 0.0231, 0.8662, 0.9382]]}, "definitions": "The barrier for holes is the channel's valence edge less the insulator's, and that for electrons is the insulator's conduction edge less the channel's. By our own rule, the glass's valence edge passes over one filled level for every 20 anions, which in oxides usually puts it 0.2 to 0.7 eV under the highest, and with nitrogen can put it further. Its conduction edge passes over up to as many empty levels that are spread over fewer than ten atoms.", "run_times": ["r²SCAN and HSE06 on the channel's crystal (8 atoms): 8 s on 16 vCPUs (Intel Xeon).", "melt, quench and vibrations of the glass with PET-MAD, 6 runs (111 atoms): 1,901 to 1,991 s each on 4 vCPUs (AMD EPYC).", "r²SCAN relaxation of the glass in the DFT code, 6 runs (111 atoms): 88 to 778 s each on 16 vCPUs (AMD EPYC, Intel Xeon).", "levels of the glass in the DFT code, once with HSE06 and twice with dielectric-dependent PBE0, 6 runs (111 atoms): 280 to 540 s each on 16 vCPUs (AMD EPYC, Intel Xeon).", "melt and quench of the insulator on the channel with PET-MAD, 10 runs (285 atoms): 1,334 to 2,200 s each on 16 vCPUs (AMD EPYC).", "r²SCAN relaxation of the stack in the DFT code, 10 runs (381 atoms): 243 to 805 s each on 16 vCPUs (Intel Xeon)."]}